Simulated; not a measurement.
{"defect": "interstitial O", "place": "0.1 Å into the amorphous Al₂O₃ from interface 2, amorphous HfO₂ over amorphous Al₂O₃", "stack": "amorphous HfO₂ on amorphous Al₂O₃", "series": ["interstitial O in a stack of amorphous HfO₂ on amorphous Al₂O₃, by its depth at interface 2, amorphous HfO₂ over amorphous Al₂O₃"], "model": "The clean cell has 250 atoms and is 11.0 × 11.0 Å in the plane. It repeats 12 Å of amorphous HfO₂ and 11 Å of amorphous Al₂O₃, with no vacuum. The periodic stack has 12 Å of amorphous HfO₂ and 11 Å of amorphous Al₂O₃, with two abrupt interfaces and no hydrogen. Both glasses were melted and quenched together, with walls to keep their cations from mixing, on the learned potential NEP89, and then annealed on the learned potential PET-MAD, while a restraint kept the layers from polarising along the normal. This one was chosen from 8 that r²SCAN relaxed, by their energies, gaps, built-in fields and odd coordinations. r²SCAN aged it by keeping whichever of 210 local disturbances lowered it, and relaxed its atoms and its period at a fixed area. It is one model of many possible local structures.", "method": "Plane-wave PAW DFT in our DFT code, with waves that fade out about a cutoff of 510 eV and end at 561, the one k-point (¼, ¼, ¼) and 0.01 eV of Gaussian smearing. The meta-GGA r²SCAN and the screened hybrid HSE06 each relaxed all the atoms, at a fixed lattice. The learned potential PET-MAD, which knows no charge, relaxed 76 starts near this site and proposed 32 forms. Rough neutral single points, and then the relaxed states' orbitals, suggested which charges could be stable with the Fermi level between about 0.0 and 5.8 eV on HSE06's scale below. No charge past ±4 was tried, nor past ±2 in a cell that differs from the clean one only by an O atom or an added H. r²SCAN relaxed the likeliest forms, and some that were built by rule, with the charge +2, +1, 0, −1 or −2. In each charge that it held, it also relaxed any new form among the lowest two that another learned potential found from those forms and 32 or more distortions. That search had two rounds, whose starts and forms are counted together, repeats included. The second had more and other distortions, and handed up to twice as many forms to r²SCAN. HSE06 relaxed the lowest of them and further starts, with the charge 0, −1 or −2. Each charge's lowest state was then solved again, in every functional, with a free spin and a search for lower electronic states. A charge counts only if it stays at the defect. Its periodic images are removed by this study's own solution of Komsa and Pasquarello's model, with a Gaussian charge and a fitted dipole between layers of calculated permittivity, lined up at the far atoms. As a check, HSE06 relaxed each state again in a cell of twice the area, without that search. A layer's band edges are calculated apart, in the same functional on a k-mesh, and lined up by the potential at its inner atoms. They are the bulk material's, and lack a thin layer's confinement, though a monolayer's are those of the lone sheet. A crystal's have r²SCAN's shift from spin–orbit coupling, which nothing else has, and a glass's lie in the tails of its bands. No energy has vibrations or temperature.", "known_errors": "Against 10 measured levels of dangling bonds at Si and SiC under SiO₂, HSE06 was 0.58 eV off on average (28% of the gap). That failed our check, as it did no better between like cases than predicting no change. On Si its +1/0 levels were on average 0.31 eV too low (28%), and its 0/−1 levels 0.13 eV too high (12%). On SiC those of a C adatom over a second-layer C, which may not be the measured centre, were 2.01 eV too high (62%). Against 46 measured levels of main-group defects in bulk crystals, placed in the middle of such stacks' channels, HSE06 gave a value for 43, and was 0.13 eV off on average (7% of the gap). That missed our marks, but beat predicting no change between like cases. Against 24 measured levels of transition metals placed likewise, HSE06 was 0.18 eV off on average (13% of the gap). That passed our check. Against 9 measured levels in insulators, which are less surely assigned, HSE06 gave a value for 7, and was 0.54 eV off on average (8% of the insulator's calculated gap), mostly too low. That missed our marks, but beat predicting no change between like cases. Against 36 measured valence offsets at insulators, HSE06 was 0.73 eV off on average (36% of their size), mostly too low. That missed our marks, but beat predicting no change between like cases. HSE06's isotropic hyperfine couplings were a median of 22% from 9 measured ones. That missed our marks, but beat predicting no change between like cases. This stack's HSE06 barrier for electrons from amorphous HfO₂ into amorphous Al₂O₃, as a mean over its interfaces, is 0.35 eV (126%) under the difference of their measured barriers on Si, and has the opposite sign, so which side's band edge is the higher is probably wrong here. A 4×4 k-mesh moved r²SCAN's formation energies of seven defects by up to 0.03 eV (about 1%) in a stack on Si that is 12 Å wide, and a Si vacancy's by 0.18 eV (about 5%) in one of 11 Å. The search for forms had one round unless the method says two, and it can miss a lower one, above all in a glass. After one round, a harder search put some charge over 0.1 eV lower in r²SCAN in 18 of 70 random defects, by 0.55 eV on average (19% of those formation energies) and up to 1.3. After two, a third round did so in 8 of 50 others, by 0.47 eV on average (23% of those formation energies) and up to 1.0. A state with fewer than two unpaired electrons had our DFT code's light search for lower electronic states, and its standard one lowered none of 180 such states. In 139 defects, VASP's r²SCAN levels on the same structures differed by 0.02 eV on average (0.8% of the first layer's HSE06 gap).", "notes": ["In HSE06's charge 0 and −1 the atoms that have moved or rebonded reach nearly or right across the cell, so that form may need its own periodic images. ", "In HSE06 the valence band of amorphous Al₂O₃ reaches into the gap of amorphous HfO₂, to 0.24 eV, so a level or a Fermi level under that lies in that band.", "In the cell of twice the area, the stack rearranged far from the defect in charge −2, so that gives no check."], "conventions": "Edges, levels and orbitals count from each functional's own valence edge of amorphous HfO₂, where that layer comes nearest to the defect. A formation energy has the Fermi level there, and exchanges atoms with O₂ molecules. Atoms keep their numbers in the clean stack. The near atoms' places count from the defect's centre, with z across the layers. Each is at its periodic image nearest that, so a bond may cross the cell's edge. An IAO charge is an atom's charge in our DFT code's intrinsic atomic orbitals. A distortion includes any shift of whole layers against each other, which so small a cell can exaggerate.", "band_edges_eV": {"HSE06": {"amorphous HfO₂": {"valence": 0.0, "conduction": 5.55}, "amorphous Al₂O₃": {"valence": 0.24, "conduction": 5.68}}, "HISS": {"amorphous HfO₂": {"valence": 0.0, "conduction": 6.36}, "amorphous Al₂O₃": {"valence": 0.17, "conduction": 6.67}}, "TASK": {"amorphous HfO₂": {"valence": 0.0, "conduction": 5.32}, "amorphous Al₂O₃": {"valence": 0.31, "conduction": 6.43}}, "r²SCAN": {"amorphous HfO₂": {"valence": 0.0, "conduction": 4.44}, "amorphous Al₂O₃": {"valence": 0.34, "conduction": 4.71}}}, "lowest held charges as the Fermi level rises through the gap of amorphous HfO₂": {"HSE06": ["0", "−2"], "HISS": ["0", "−2"], "TASK": ["0", "−2"], "r²SCAN": ["0", "−2"]}, "charge_transition_levels": [{"charges": "0/−1", "eV": {"HSE06": 1.98, "HISS": 2.55, "TASK": 1.09, "r²SCAN": 0.98}, "against amorphous HfO₂": {"in the gap": ["HSE06", "HISS", "TASK", "r²SCAN"]}, "in_HSE06": {"both_charges_can_be_the_lowest": false, "mass_weighted_distortion_angstrom_root_u": 5.3, "note": "The two charges differ in their bonds, so the distortion and any relaxation energy include that rebonding, which may have a barrier.", "from the edges of amorphous HfO₂, eV": {"over_valence": 1.98, "under_conduction": 3.58}, "from the edges of amorphous Al₂O₃, eV": {"over_valence": 1.74, "under_conduction": 3.7}}}, {"charges": "0/−2", "eV": {"HSE06": 1.69, "HISS": 2.17, "TASK": 0.91, "r²SCAN": 0.91}, "against amorphous HfO₂": {"in the gap": ["HSE06", "HISS", "TASK", "r²SCAN"]}, "in_HSE06": {"both_charges_can_be_the_lowest": true, "mass_weighted_distortion_angstrom_root_u": 18.4, "note": "The two charges differ in their bonds, so the distortion and any relaxation energy include that rebonding, which may have a barrier.", "from the edges of amorphous HfO₂, eV": {"over_valence": 1.69, "under_conduction": 3.86}, "from the edges of amorphous Al₂O₃, eV": {"over_valence": 1.45, "under_conduction": 3.98}}}, {"charges": "−1/−2", "eV": {"HSE06": 1.41, "HISS": 1.79, "TASK": 0.73, "r²SCAN": 0.83}, "against amorphous HfO₂": {"in the gap": ["HSE06", "HISS", "TASK", "r²SCAN"]}, "in_HSE06": {"both_charges_can_be_the_lowest": false, "mass_weighted_distortion_angstrom_root_u": 18.4, "note": "The two charges differ in their bonds, so the distortion and any relaxation energy include that rebonding, which may have a barrier.", "from the edges of amorphous HfO₂, eV": {"over_valence": 1.41, "under_conduction": 4.14}, "from the edges of amorphous Al₂O₃, eV": {"over_valence": 1.17, "under_conduction": 4.26}, "at the fixed atoms of charge −1": {"vertical_level_eV": 3.44, "relaxation_energy_eV": 2.02}}}], "U = E(q+1) + E(q−1) − 2E(q), in eV, by q": {"−1": {"HSE06": -0.56, "HISS": -0.76, "TASK": -0.36, "r²SCAN": -0.15}}, "charge_states": [{"charge": "0", "formation_energy_eV": {"HSE06": 0.9, "HISS": 0.87, "r²SCAN": 0.7}, "in_HSE06": {"net_spin_moment_mu_B": 0, "atoms": [{"atom": "O251", "bonds_angstrom": {"O113": 1.452, "Al122": 2.058, "Hf18": 2.197, "Hf34": 2.513}, "bond_angles_degrees": [72.7, 93.7, 98.1, 113.1, 119.2, 127.6], "iao_charge": -0.41}, {"atom": "Hf38", "bonds_angstrom": {"O202": 1.984, "O219": 2.037, "O214": 2.04, "O86": 2.131, "O189": 2.241, "O120": 2.551, "O87": 2.569}, "iao_charge": 1.59, "iao_charge_in_the_clean_stack": 1.6}, {"atom": "O46", "bonds_angstrom": {"Hf18": 2.022, "Hf3": 2.102, "Hf25": 2.139}, "bond_angles_degrees": [102.3, 109.5, 148.2], "iao_charge": -0.75, "iao_charge_in_the_clean_stack": -0.78}, {"atom": "O86", "bonds_angstrom": {"Hf25": 2.105, "Hf38": 2.131, "Hf37": 2.298, "Hf3": 2.376}, "bond_angles_degrees": [87.1, 94.7, 95.2, 102.7, 106.4, 150.6], "iao_charge": -0.79, "iao_charge_in_the_clean_stack": -0.82}, {"atom": "Al161", "bonds_angstrom": {"O236": 1.806, "O101": 1.817, "O49": 1.82, "O173": 1.822, "O189": 1.883}, "iao_charge": 1.22, "iao_charge_in_the_clean_stack": 1.19}], "new_bonds_angstrom": {"Hf3–O86": 2.38, "Hf9–O249": 2.56, "Hf18–O251": 2.2, "Hf34–O251": 2.51, "Hf36–O184": 2.57, "Hf38–O87": 2.57, "O71–Al121": 2.21, "O113–O251": 1.45, "Al122–O251": 2.06}, "broken_bonds_angstrom": {"Hf38–O46": 3.2, "O86–Al161": 2.77}, "largest_move_of_a_host_atom_angstrom": {"within 5 Å": 0.49, "beyond": 0.59}, "included_correction_for_periodic_images_eV": 0.0, "near_atoms_angstrom": {"O251": [0.0, 0.0, 0.0], "O113": [0.51, -1.15, 0.72], "Al122": [0.88, 0.25, -1.84], "Hf18": [1.68, 0.69, 1.24], "O68": [-0.67, 1.03, -2.1], "O204": [2.15, 0.92, -0.78], "Hf34": [-1.66, 1.51, 1.12], "O236": [-1.97, -0.66, 1.55], "O193": [-0.06, 1.41, 2.29], "O71": [1.02, -1.52, -2.04], "O173": [-1.92, -1.46, -1.59], "Al121": [1.4, -2.61, -0.16], "Al161": [-2.74, -1.26, 0.02], "O230": [-1.01, 2.86, -0.25], "O189": [-3.06, 0.54, -0.43], "Al135": [-2.36, 0.56, -2.16], "Al129": [-0.56, -2.38, -2.34], "O46": [3.39, -0.39, 1.31], "O49": [-2.46, -2.96, 0.63], "O87": [-3.23, 1.42, 2.39], "Hf37": [-3.43, -0.48, 3.21], "O101": [-4.27, -1.93, -0.69], "O214": [-3.82, 2.92, 0.5], "O120": [4.72, -0.3, -1.07], "Hf25": [4.69, -1.79, 0.35], "Hf38": [-4.97, 1.23, 0.5], "O86": [-4.98, -0.64, 1.52], "Hf3": [4.38, -0.01, 3.12], "O202": [4.84, 2.53, -0.41], "O219": [5.27, 1.7, 2.34]}}, "higher_forms_without_the_electronic_search": {"r²SCAN": [{"eV_higher": 0.6, "net_spin_moment_mu_B": 0, "new_bonds_angstrom": {"Hf18–O251": 2.66, "Hf34–O251": 2.32, "O68–O251": 1.51, "Al122–O251": 2.02}}, {"eV_higher": 0.77, "net_spin_moment_mu_B": 0, "new_bonds_angstrom": {"Al142–O251": 1.81, "Al143–O251": 1.88, "O239–O251": 1.51}, "broken_bonds_angstrom": {"Al142–O239": 2.8}}, {"eV_higher": 0.94, "net_spin_moment_mu_B": 0, "new_bonds_angstrom": {"Hf9–O249": 2.52, "Hf30–O251": 2.51, "Hf34–O251": 2.12, "O230–O251": 1.48}}, {"eV_higher": 1.02, "net_spin_moment_mu_B": 0, "new_bonds_angstrom": {"Hf18–O251": 2.16, "O115–Al126": 2.19, "Al122–O251": 1.78, "O204–O251": 1.5}, "broken_bonds_angstrom": {"Al122–O204": 2.53}}, {"eV_higher": 1.17, "net_spin_moment_mu_B": 0, "new_bonds_angstrom": {"Hf30–O251": 2.38, "Al143–O251": 1.95, "O230–O251": 1.5}}, {"eV_higher": 1.88, "net_spin_moment_mu_B": 0, "new_bonds_angstrom": {"Hf18–O251": 2.24, "O120–Al170": 1.92, "Al170–O251": 1.9, "O177–O251": 1.46}, "broken_bonds_angstrom": {"Hf38–O120": 2.86, "Al144–O202": 2.79, "Al170–O177": 2.76}}]}}, {"charge": "−1", "formation_energy_eV": {"HSE06": 2.88, "HISS": 3.41, "r²SCAN": 1.68}, "in_HSE06": {"net_spin_moment_mu_B": 1, "atoms": [{"atom": "O251", "bonds_angstrom": {"Al122": 2.008, "Hf18": 2.124, "Hf34": 2.185}, "bond_angles_degrees": [99.0, 100.8, 142.6], "iao_charge": -0.58}, {"atom": "O113", "bonds_angstrom": {"Al121": 1.821, "Hf18": 2.159, "Hf11": 2.329}, "bond_angles_degrees": [94.2, 124.2, 137.6], "iao_charge": -0.69, "iao_charge_in_the_clean_stack": -0.84}, {"atom": "Hf38", "bonds_angstrom": {"O202": 1.983, "O214": 2.038, "O219": 2.048, "O86": 2.137, "O189": 2.232, "O87": 2.465, "O120": 2.636}, "iao_charge": 1.59, "iao_charge_in_the_clean_stack": 1.6}, {"atom": "O46", "bonds_angstrom": {"Hf18": 2.051, "Hf3": 2.089, "Hf25": 2.111}, "bond_angles_degrees": [102.8, 111.7, 145.3], "iao_charge": -0.75, "iao_charge_in_the_clean_stack": -0.78}, {"atom": "O86", "bonds_angstrom": {"Hf25": 2.107, "Hf38": 2.137, "Hf37": 2.297, "Hf3": 2.343}, "bond_angles_degrees": [88.5, 94.9, 95.5, 103.4, 104.9, 151.0], "iao_charge": -0.79, "iao_charge_in_the_clean_stack": -0.82}, {"atom": "Al161", "bonds_angstrom": {"O236": 1.794, "O173": 1.806, "O101": 1.824, "O49": 1.826, "O189": 1.896}, "iao_charge": 1.22, "iao_charge_in_the_clean_stack": 1.19}], "new_bonds_angstrom": {"Hf3–O86": 2.34, "Hf9–O249": 2.47, "Hf18–O251": 2.12, "Hf34–O251": 2.18, "Hf36–O184": 2.54, "Hf38–O87": 2.47, "Al122–O251": 2.01}, "broken_bonds_angstrom": {"Hf38–O46": 3.21, "O86–Al161": 2.83}, "largest_move_of_a_host_atom_angstrom": {"within 5 Å": 0.58, "beyond": 0.65}, "hirshfeld_spins": {"O251": 0.49, "O113": 0.39}, "hyperfine_couplings_MHz": [{"atom": "O251", "isotope": "O-17", "isotropic": -75.5, "principal_values": [-251.8, 12.2, 13.2]}, {"atom": "O113", "isotope": "O-17", "isotropic": -83.0, "principal_values": [-225.3, -12.2, -11.4]}, {"atom": "O61", "isotope": "O-17", "isotropic": -9.6, "principal_values": [-31.9, 1.4, 1.6]}, {"atom": "Al121", "isotope": "Al-27", "isotropic": -16.2, "principal_values": [-17.9, -17.6, -13.0]}], "localised_orbitals": [{"eV": 3.0, "spin": "down", "filling": 0.0, "share_on_the_near_atoms": 0.9, "largest_shares": {"O251": 0.45, "O113": 0.35}}], "included_correction_for_periodic_images_eV": 0.04, "near_atoms_angstrom": {"O251": [-0.11, 0.36, -0.06], "O113": [0.65, -1.36, 0.94], "Al122": [0.82, 0.29, -1.83], "Hf18": [1.59, 0.56, 1.2], "Hf34": [-1.6, 1.49, 1.08], "O204": [2.17, 0.87, -0.79], "O236": [-1.97, -0.68, 1.53], "O68": [-0.7, 1.08, -2.29], "O193": [-0.11, 1.36, 2.38], "O71": [0.96, -1.44, -2.17], "O173": [-1.92, -1.45, -1.61], "Al161": [-2.7, -1.27, 0.01], "O230": [-1.05, 2.88, -0.29], "Al121": [1.43, -2.77, 0.09], "O189": [-3.07, 0.54, -0.45], "Al135": [-2.39, 0.61, -2.18], "Al129": [-0.55, -2.36, -2.33], "Hf11": [-0.94, -2.67, 2.03], "O46": [3.4, -0.4, 1.3], "O49": [-2.43, -2.97, 0.61], "O87": [-3.25, 1.39, 2.31], "Hf37": [-3.42, -0.48, 3.18], "O101": [-4.26, -1.93, -0.68], "O120": [4.7, -0.35, -1.09], "O214": [-3.83, 2.94, 0.49], "Hf25": [4.67, -1.79, 0.35], "Hf38": [-4.95, 1.24, 0.52], "O86": [-5.0, -0.65, 1.53], "Hf3": [4.38, -0.02, 3.1], "O202": [4.83, 2.5, -0.39], "O219": [5.27, 1.71, 2.36]}}, "higher_forms_without_the_electronic_search": {"r²SCAN": [{"eV_higher": 0.42, "net_spin_moment_mu_B": 1, "new_bonds_angstrom": {"Hf11–O57": 2.34, "Hf18–O251": 2.19, "Hf20–O113": 2.78, "Hf30–O61": 2.5, "Hf34–O251": 2.24, "Hf37–O219": 2.32, "Al122–O251": 2.02}, "broken_bonds_angstrom": {"Hf11–O61": 3.32, "Hf11–O113": 3.45, "Hf20–O194": 3.05}}]}}, {"charge": "−2", "formation_energy_eV": {"HSE06": 4.29, "HISS": 5.2, "r²SCAN": 2.51}, "in_HSE06": {"net_spin_moment_mu_B": 0, "atoms": [{"atom": "O251", "bonds_angstrom": {"Al122": 1.895, "Hf18": 2.04, "Hf34": 2.056}, "bond_angles_degrees": [101.6, 104.5, 135.4], "iao_charge": -0.77}, {"atom": "Hf11", "bonds_angstrom": {"O79": 1.99, "O105": 2.029, "O49": 2.075, "O92": 2.147, "O236": 2.202, "O57": 2.327}, "iao_charge": 1.64, "iao_charge_in_the_clean_stack": 1.72}, {"atom": "O61", "bonds_angstrom": {"Al121": 1.79, "Hf20": 1.975, "Hf30": 2.36}, "bond_angles_degrees": [104.3, 119.7, 130.1], "iao_charge": -0.81, "iao_charge_in_the_clean_stack": -0.8}, {"atom": "O113", "bonds_angstrom": {"Al121": 1.772, "Hf18": 2.056, "Hf20": 2.381}, "bond_angles_degrees": [90.3, 133.8, 134.7], "iao_charge": -0.86, "iao_charge_in_the_clean_stack": -0.84}, {"atom": "Hf20", "bonds_angstrom": {"O61": 1.975, "O229": 2.167, "O43": 2.176, "O92": 2.186, "O199": 2.21, "O75": 2.219, "O113": 2.381}, "iao_charge": 1.56, "iao_charge_in_the_clean_stack": 1.57}, {"atom": "O194", "bonds_angstrom": {"Hf14": 2.046, "Hf6": 2.068, "Hf5": 2.105}, "bond_angles_degrees": [95.3, 107.5, 153.1], "iao_charge": -0.74, "iao_charge_in_the_clean_stack": -0.77}, {"atom": "Hf34", "bonds_angstrom": {"O193": 1.974, "O230": 2.037, "O251": 2.056, "O87": 2.056, "O236": 2.147, "O189": 2.331}, "iao_charge": 1.58, "iao_charge_in_the_clean_stack": 1.59}, {"atom": "O42", "bonds_angstrom": {"Hf32": 1.945, "Hf10": 2.163, "Hf1": 2.206}, "bond_angles_degrees": [105.8, 108.1, 116.5], "iao_charge": -0.74, "iao_charge_in_the_clean_stack": -0.75}], "new_bonds_angstrom": {"Hf9–O249": 2.76, "Hf11–O57": 2.33, "Hf18–O251": 2.04, "Hf20–O113": 2.38, "Hf30–O61": 2.36, "Hf34–O251": 2.06, "Hf37–O219": 2.32, "Al122–O251": 1.89}, "broken_bonds_angstrom": {"Hf11–O61": 3.43, "Hf11–O113": 3.48, "Hf20–O194": 3.16, "Hf34–O42": 2.91, "Hf34–O214": 2.99}, "largest_move_of_a_host_atom_angstrom": {"within 5 Å": 1.16, "beyond": 0.41}, "included_correction_for_periodic_images_eV": 0.22, "near_atoms_angstrom": {"O251": [0.1, 0.18, -0.03], "Al122": [0.85, 0.25, -1.77], "Hf34": [-1.4, 1.19, 0.96], "Hf18": [1.75, 0.44, 1.14], "O68": [-0.69, 1.02, -2.24], "O204": [2.29, 0.84, -0.82], "O236": [-1.9, -0.81, 1.55], "O193": [0.08, 1.27, 2.26], "O113": [1.68, -1.61, 1.31], "O71": [0.97, -1.47, -2.19], "O173": [-1.98, -1.54, -1.51], "O230": [-1.13, 2.8, -0.26], "O189": [-3.1, 0.47, -0.46], "Al135": [-2.38, 0.53, -2.15], "Al161": [-2.98, -1.34, 0.15], "Al129": [-0.55, -2.37, -2.21], "Al121": [1.63, -2.95, 0.15], "Hf11": [-1.41, -2.79, 2.37], "O87": [-2.7, 1.5, 2.52], "O92": [0.27, -2.06, 3.5], "O49": [-2.66, -3.05, 0.74], "O61": [1.61, -4.16, 1.47], "O42": [-1.8, 3.79, 2.21], "Hf20": [2.12, -3.14, 3.08], "O79": [-2.59, -1.89, 3.7], "Hf5": [1.17, -0.52, 4.79], "Hf32": [-1.63, 4.69, 0.49], "Hf30": [1.9, 4.55, 0.96], "O105": [-1.17, -4.76, 1.95], "O199": [4.05, -2.71, 2.09], "O75": [3.07, -1.53, 4.28], "Hf10": [-3.81, 3.26, 2.82], "O57": [-1.74, -3.99, 4.34], "O43": [0.88, -4.36, 4.39], "Hf6": [-0.63, -2.84, 5.71], "Hf1": [-0.97, 5.18, 3.7], "O194": [1.33, -2.24, 6.0], "O229": [3.33, -4.86, 3.59], "Hf14": [2.07, -3.29, 7.59]}}, "higher_forms_without_the_electronic_search": {"HSE06": [{"eV_higher": 0.12, "net_spin_moment_mu_B": 0, "new_bonds_angstrom": {"Hf3–O86": 2.36, "Hf9–O249": 2.42, "Hf18–O251": 2.05, "Hf34–O251": 2.04, "Hf36–O184": 2.57, "Hf38–O87": 2.45, "Al122–O251": 1.91}, "broken_bonds_angstrom": {"Hf38–O46": 3.15, "O86–Al161": 2.8}}], "r²SCAN": [{"eV_higher": 0.1, "net_spin_moment_mu_B": 0, "new_bonds_angstrom": {"Hf3–O86": 2.36, "Hf9–O249": 2.4, "Hf18–O251": 2.05, "Hf34–O251": 2.04, "Hf36–O184": 2.59, "Hf38–O87": 2.47, "Al122–O251": 1.91}, "broken_bonds_angstrom": {"Hf38–O46": 3.14, "O86–Al161": 2.78}}, {"eV_higher": 0.17, "net_spin_moment_mu_B": 0, "new_bonds_angstrom": {"Hf9–O249": 2.46, "Hf18–O251": 2.04, "Hf30–O61": 2.77, "Hf34–O251": 2.05, "Al122–O251": 1.9}}, {"eV_higher": 1.62, "net_spin_moment_mu_B": 0, "new_bonds_angstrom": {"Hf30–O251": 2.1, "Hf37–O219": 2.47, "O71–Al121": 2.25, "O113–Al122": 1.98, "O115–Al168": 2.11, "Al142–O251": 1.87, "Al143–O251": 1.89, "Al167–O177": 1.95}, "broken_bonds_angstrom": {"Hf11–O113": 3.47, "Al167–O227": 2.73}}]}}], "to_add_to_HSE06's_formation_energies_eV": {"with O from amorphous Al₂O₃ that is in equilibrium with the element Al": 5.0}, "charges_tried_and_not_held": {"r²SCAN": {"+2": "a hole lay in the stack's own filled states, wholly or in part"}}, "agreement_of_the_functionals": {"formation_energies_of_one_sign": "3 of 3"}, "run_times": ["r²SCAN relaxation in our DFT code, 19 runs (250 to 251 atoms): 68 to 1,015 s each on 16 vCPUs (AMD EPYC, AMD EPYC 9755, Intel Xeon, Intel Xeon 6975P-C).", "search of the defect's forms with the learned potential PET-MAD, 2 runs (251 atoms): 304 to 375 s each on 16 vCPUs (Intel Xeon).", "r²SCAN single point with a search for lower states in our DFT code (250 atoms): 233 s on 16 vCPUs (AMD EPYC).", "r²SCAN rough single points on the proposed forms in our DFT code, 5 runs (251 atoms): 154 to 260 s each on 16 vCPUs (AMD EPYC, AMD EPYC 9755).", "relaxations with a learned potential, and not DFT, 6 runs (251 atoms): 6 to 22 s each on one shared H100.", "r²SCAN relaxation in our DFT code, 8 runs (250 to 251 atoms): 13 to 20 s each on one H100.", "r²SCAN single point with a search for lower states in our DFT code, 3 runs (251 atoms): 14 to 16 s each on one H100.", "HSE06 relaxation in our DFT code (250 atoms): 497 s on 16 vCPUs (AMD EPYC).", "HSE06 single point with a search for lower states in our DFT code (250 atoms): 50 s on one H200.", "HSE06 relaxation in our DFT code, 8 runs (251 to 501 atoms): 20 to 113 s each on one H100.", "HSE06 single point with a search for lower states in our DFT code, 5 runs (251 atoms): 47 to 95 s each on one H100.", "HISS single point with a search for lower states in our DFT code, 3 runs (251 atoms): 63 to 79 s each on one H100.", "HISS single point with a search for lower states in our DFT code (250 atoms): 88 s on one H200.", "TASK single point with a search for lower states in our DFT code, 3 runs (251 atoms): 15 to 20 s each on one H100.", "TASK single point with a search for lower states in our DFT code (250 atoms): 205 s on 16 vCPUs (AMD EPYC).", "HSE06 relaxation in our DFT code (500 atoms): 27 s on one H200."]}